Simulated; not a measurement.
{"formula": "Ba3Rh2Sn4", "space_group": "C2/m", "property": "Mössbauer parameters", "of": {"nucleus": "119Sn"}, "method": {"name": "r²SCAN", "program": "dft", "known_error": "In our tests its isomer shifts missed 27 measured ones by 0.12 mm/s on average, and its splittings were typically a quarter off, and too large for tin(II)."}, "notes": ["The parameters are for atoms at rest. Velocities are for the γ ray of 23.87 keV. The splitting has the sign of eQVzz, for the excited level's tabulated quadrupole moment Q of −132 mb (Stone, IAEA, INDC(NDS)-0833, 2021). A site's number counts its element's sites in the structure's order.", "The isomer shift is against CaSnO₃ or SnO₂, from the density at the nucleus by a straight line that is fitted to the measured shifts of 27 sites. How well it ranks similar crystals hasn't been tested.", "Spin–orbit coupling is left out, which can move the gradients at and beside Sn. In our tests it moved some heavy elements' by next to nothing, and Bi's in Bi₂Se₃ by over half."], "values": {"sites": {"Sn1": {"isomer_shift_mm_per_s": 1.99, "quadrupole_splitting_mm_per_s": -1.7, "Vzz_1e21_V_per_m2": 20.5, "asymmetry": 0.02, "Vzz_axis": "at 70° to its shortest bond (to Rh)"}, "Sn2": {"isomer_shift_mm_per_s": 2.05, "quadrupole_splitting_mm_per_s": 1.98, "Vzz_1e21_V_per_m2": -22.4, "asymmetry": 0.63, "Vzz_axis": "at 49° to its shortest bond (to Rh)"}}, "mean_isomer_shift_mm_per_s": 2.02}, "structure": {"cell": {"a": 12.7, "b": 4.775, "c": 9.138, "beta": 101.91}, "sites": [["Ba", "2a", 0, 0, 0], ["Ba", "4i", 0.4005, 0, 0.3087], ["Rh", "4i", 0.2863, 0, 0.6236], ["Sn", "4i", 0.1292, 0, 0.3902], ["Sn", "4i", 0.2834, 0, 0.9141]], "relaxed_in": "r²SCAN", "starting_structure": "a calculated one from the Alexandria database"}, "ground_state": {"method": "r²SCAN", "program": "dft", "energy_above_hull_meV_per_atom": 59, "magnetic_order": "none"}, "notes_on_the_results": {"notes": ["By Löwdin's projections, Sn1's valence shell holds 1.41 s and 2.72 p electrons, of which the p orbital along the axis of Vzz holds 0.80 electrons, and the two across it 0.96 each on average; Sn2's valence shell holds 1.40 s and 2.78 p electrons, of which the p orbital along the axis of Vzz holds 1.11 electrons, and the two across it 0.83 each on average. These counts move charge from anions to cations, so they compare only between sites with like neighbours, and to about 0.03 electron. In our tests such counts followed large changes of a gradient, but not always those of about 10%. In a few test crystals an s electron was worth about +3.6 mm/s of shift, and a p electron −0.4."]}, "run_times": {"this_property": ["r²SCAN single point with electric field gradients, 2 runs (9 atoms): 20 s (768 k-points) and 49 s (1,600 k-points) on 16 vCPUs (AMD EPYC).", "r²SCAN single point (9 atoms, 384 k-points): 20 s on 16 vCPUs (AMD EPYC).", "Together these used 24 vCPU-minutes."]}}